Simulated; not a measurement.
{"conductor": "Al (fcc)", "space_group": "Fm-3m (225)", "shape": "a free-standing (111) film", "atoms_in_the_bare_cut's_repeat": "Al5", "cover_on_the_upper_face": "O", "nominal_thickness_nm_at_r²SCAN's_lattice": 1.15, "series": ["The (111) films of Al (fcc), with O on the upper face", "Covers on the 1.15 nm (111) film of Al (fcc)"], "about": "The ballistic conductance counts the channels that are open along the current, with the atoms at rest. It's the most that this perfect periodic structure could pass, with ideal contacts, and isn't a resistivity: a real line conducts far less once it's longer than a mean free path, and roughness can scatter its surface's states most.", "method": "Plane-wave PAW DFT in VASP, in r²SCAN, PBEsol and RPBE, at 450 eV, with the datasets O and Al, about 13 Å of vacuum and no dipole correction. The structure is r²SCAN's, and in PBEsol and RPBE it's scaled evenly to that method's own bulk volume, without being relaxed again. The self-consistent run, which gives the work function, has a Gaussian smearing of 0.06 eV, and k-points that span 96 Å or more. In its fixed potential we took the bands and their slopes at 1336 k-points in r²SCAN, on a mesh that is 3 times as fine near the Fermi level. Our own script then continued each level linearly across its cell of that mesh, found the chemical potential at 300 K, and averaged the number of open channels over the electrons' energies. The bulk's values are calculated likewise, along the same direction. The nominal thickness is that of a layer that holds the conductor's atoms at the bulk's mean volume for an atom. The adsorption energy is over the bare film and half of a molecule of O2, at 0 K and with no zero-point energy, so a negative one binds. 1 fΩ m² is 10⁻¹⁵ Ω m², and one quantum is 77.5 µS.", "structure_found_by": "It's a flat cut through the crystal. It keeps r²SCAN's bulk lattice along its plane, in the shortest repeat. PBEsol relaxed all its atoms, both as cut and from a shaken start with no symmetry. The shaken one ended no lower, to within 4 meV, so r²SCAN then relaxed the other. Longer repeats and other packings weren't searched, so it needn't be the lowest form, and a real film might reconstruct or break up. One O atom in each 2 of those repeats was then set on the upper face at 6 places in turn, and the whole film was shaken and relaxed in PBEsol. Those ended up to 0.05 eV apart, and r²SCAN relaxed the lowest, in any symmetry that it nearly had and that cost it no energy. It did the same for the next that was over 0.02 eV higher, and this is the lower of the two. Other coverages, other orders and starts beneath the face weren't tried. The cover has one atom in every 2 repeats of the bare film, or 7.3 per nm². It's perfectly ordered, so it changes the bands but scatters nothing. Its atoms lie 2.8 Å apart, in rows that are 4.9 Å apart and run at 60° to [10-1] and 30° to [1-21]. r²SCAN's relaxation has 0.1 eV of smearing, and k-points that span 40 Å or more. With those it also tried a start with parallel moments and one with mixed signs. No moment of 0.1 μB stayed that lowers the cell by 3 meV, so the final runs start with no spin.", "tests": "Our sums gave free electrons' exact conductance within 1% in one, two and three dimensions, but they can miscount at a node or a small gap, usually upwards, unless the mesh there is very fine. Several metals' bulk conductances are within about 1% of those that a second code, our DFT code, gave by another method, and CoSi's and CuAl2's within 3%. A finer mesh moved most tested bulks' by at most about 1%. In seven films, of Cu, Ru, Mo, NiAl, MoP, CoSi and NbAs, a cutoff of 600 eV, 5 Å more vacuum, denser k-points or a finer mesh for the bands moved r²SCAN's conductance by at most 1.1%, its excess energy by 0.4% and its work function by 0.03 eV (0.7%). ", "lab_check": "The conductance hasn't been checked against measurements. The work functions missed our check, on 24 clean faces of ten elements, in films of 1.5 nm or more, against Derry, Kern and Worth's recommended values (as arXiv:1902.07811 quotes them). On average r²SCAN's were 0.28 eV (5.9%) off, PBEsol's 0.20 eV (4.2%) and RPBE's 0.41 eV (8.7%), mostly too low, where our mark was 5%. Their changes between faces were 38 to 43% off, against a mark of 35%, though about 89% had the right sign.", "results": {"r²SCAN": {"ballistic_conductance_along": {"[10-1]": {"in_quanta_of_2e2_over_h_per_nm_of_width": 12.9, "per_area_of_the_cross_section_per_fOhm_m2": 0.866, "the_bulk's_per_fOhm_m2": 1.37, "over_the_bulk's": 0.63, "over_the_bare_film's": 0.602, "quanta_with_the_chemical_potential_shifted_by_eV": {"-0.2": 12.4, "-0.1": 13.2, "+0.1": 13.0, "+0.2": 13.1}, "conductivity_over_the_bulk's_if_all_states_had_one_lifetime": 0.376}, "[1-21]": {"in_quanta_of_2e2_over_h_per_nm_of_width": 13.0, "per_area_of_the_cross_section_per_fOhm_m2": 0.872, "the_bulk's_per_fOhm_m2": 1.42, "over_the_bulk's": 0.612, "over_the_bare_film's": 0.584, "quanta_with_the_chemical_potential_shifted_by_eV": {"-0.2": 12.7, "-0.1": 13.5, "+0.1": 13.0, "+0.2": 13.8}, "conductivity_over_the_bulk's_if_all_states_had_one_lifetime": 0.353}}, "density_of_states_at_the_chemical_potential_per_eV_and_atom_of_the_conductor": 0.382, "the_bulk's_density_of_states": 0.375, "mean_of_the_two_faces'_work_functions_eV": 4.21, "adsorption_energy_eV_per_atom": -4.82}, "PBEsol": {"lengths_scaled_by": 1.0072, "ballistic_conductance_along": {"[10-1]": {"in_quanta_of_2e2_over_h_per_nm_of_width": 13.3, "per_area_of_the_cross_section_per_fOhm_m2": 0.888, "the_bulk's_per_fOhm_m2": 1.46, "over_the_bulk's": 0.61, "over_the_bare_film's": 0.646, "quanta_with_the_chemical_potential_shifted_by_eV": {"-0.2": 12.6, "-0.1": 13.1, "+0.1": 13.2, "+0.2": 13.2}, "conductivity_over_the_bulk's_if_all_states_had_one_lifetime": 0.363}, "[1-21]": {"in_quanta_of_2e2_over_h_per_nm_of_width": 13.5, "per_area_of_the_cross_section_per_fOhm_m2": 0.902, "the_bulk's_per_fOhm_m2": 1.5, "over_the_bulk's": 0.601, "over_the_bare_film's": 0.635, "quanta_with_the_chemical_potential_shifted_by_eV": {"-0.2": 13.1, "-0.1": 13.4, "+0.1": 13.4, "+0.2": 14.1}, "conductivity_over_the_bulk's_if_all_states_had_one_lifetime": 0.352}}, "density_of_states_at_the_chemical_potential_per_eV_and_atom_of_the_conductor": 0.42, "the_bulk's_density_of_states": 0.405, "mean_of_the_two_faces'_work_functions_eV": 4.23, "adsorption_energy_eV_per_atom": -4.6}, "RPBE": {"lengths_scaled_by": 1.0187, "ballistic_conductance_along": {"[10-1]": {"in_quanta_of_2e2_over_h_per_nm_of_width": 13.3, "per_area_of_the_cross_section_per_fOhm_m2": 0.876, "the_bulk's_per_fOhm_m2": 1.44, "over_the_bulk's": 0.607, "over_the_bare_film's": 0.655, "quanta_with_the_chemical_potential_shifted_by_eV": {"-0.2": 12.5, "-0.1": 12.9, "+0.1": 13.1, "+0.2": 13.0}, "conductivity_over_the_bulk's_if_all_states_had_one_lifetime": 0.36}, "[1-21]": {"in_quanta_of_2e2_over_h_per_nm_of_width": 13.5, "per_area_of_the_cross_section_per_fOhm_m2": 0.894, "the_bulk's_per_fOhm_m2": 1.48, "over_the_bulk's": 0.603, "over_the_bare_film's": 0.648, "quanta_with_the_chemical_potential_shifted_by_eV": {"-0.2": 13.2, "-0.1": 13.3, "+0.1": 13.4, "+0.2": 13.9}, "conductivity_over_the_bulk's_if_all_states_had_one_lifetime": 0.355}}, "density_of_states_at_the_chemical_potential_per_eV_and_atom_of_the_conductor": 0.428, "the_bulk's_density_of_states": 0.411, "mean_of_the_two_faces'_work_functions_eV": 4.11, "adsorption_energy_eV_per_atom": -4.17}}, "agreement_on_the_conductance_per_area": {"[10-1]": {"range_across_methods_as_percent_of_their_mean": 3, "it_is": "below the bulk's in every method"}, "[1-21]": {"range_across_methods_as_percent_of_their_mean": 3, "it_is": "below the bulk's in every method"}}, "inside_the_film": {"about": "In r²SCAN. The shares of the conductance along [10-1] weigh each state by its projections on the atoms' spheres, which favour d orbitals.", "layers": 5, "spacings_of_the_top_layers_in_the_bulk_and_here_A": [[2.303, 2.373], [2.303, 2.303], [2.303, 2.324]], "the_cover": {"atoms_per_nm2": 7.3, "height_over_the_conductor's_highest_atom_A": 0.65, "bonds_within_1.25_times_its_shortest_A": {"Al": [1.82, 1.82, 1.83]}, "percent_of_the_conductance": 6.1}, "percent_of_the_conductance_by_layer_from_the_top": [["Al2", 11.4], ["Al2", 20.3], ["Al2", 19.2], ["Al2", 21.5], ["Al2", 21.5]]}, "structure_in_r²SCAN": {"repeat_A": [[4.2303, 2.4424, 0.0], [-1.4101, 2.4424, 0.0]], "currents'_directions": {"[10-1]": [1.0, 0.0, 0.0], "[1-21]": [0.0, -1.0, 0.0]}, "atoms_A": [["Al", 1.54, 0.889, 7.521], ["Al", 0.12, 0.069, 9.848], ["Al", 2.963, 1.71, 12.174], ["Al", 1.597, 0.922, 14.484], ["Al", 0.135, 0.078, 16.736], ["Al", 2.943, 3.327, 7.494], ["Al", 1.544, 2.519, 9.859], ["Al", 4.366, 4.149, 12.181], ["Al", 2.977, 3.347, 14.477], ["Al", 1.452, 2.466, 16.972], ["O", -1.252, -0.723, 17.625]]}, "run_times": ["r²SCAN relaxation of a bulk crystal, in VASP, 2 runs (1 atoms): 12 to 28 s each on 16 vCPUs (AMD EPYC).", "r²SCAN bands of a bulk crystal, in VASP (1 atoms): 173 s on 16 vCPUs (AMD EPYC).", "PBEsol relaxation of a bulk crystal, in VASP, 2 runs (1 atoms): 6 to 7 s each on 16 vCPUs (AMD EPYC).", "PBEsol bands of a bulk crystal, in VASP (1 atoms): 65 s on 16 vCPUs (AMD EPYC).", "RPBE relaxation of a bulk crystal, in VASP, 2 runs (1 atoms): 6 to 8 s each on 16 vCPUs (AMD EPYC).", "RPBE bands of a bulk crystal, in VASP (1 atoms): 56 s on 16 vCPUs (AMD EPYC).", "PBEsol relaxation of a film, in VASP, 10 runs (5 to 11 atoms): 17 to 869 s each on 16 vCPUs (AMD EPYC, Intel Xeon).", "r²SCAN relaxation of a film, in VASP, 3 runs (5 to 11 atoms): 80 to 983 s each on 16 vCPUs (AMD EPYC, Intel Xeon).", "r²SCAN single point of a film, in VASP, 7 runs (5 to 11 atoms): 100 to 491 s each on 16 vCPUs (AMD EPYC, Intel Xeon).", "r²SCAN bands of a film, in VASP, 2 runs (5 to 11 atoms): 633 to 4,482 s each on 16 vCPUs (AMD EPYC, Intel Xeon).", "r²SCAN single point of a bulk crystal, in VASP (1 atoms): 369 s on 16 vCPUs (Intel Xeon).", "PBEsol bands of a film, in VASP, 2 runs (5 to 11 atoms): 311 to 1,625 s each on 16 vCPUs (Intel Xeon).", "PBEsol single point of a bulk crystal, in VASP (1 atoms): 59 s on 16 vCPUs (AMD EPYC).", "RPBE bands of a film, in VASP, 2 runs (5 to 11 atoms): 308 to 1,671 s each on 16 vCPUs (Intel Xeon).", "RPBE single point of a bulk crystal, in VASP (1 atoms): 100 s on 16 vCPUs (Intel Xeon).", "PBEsol relaxation of a film, in VASP, which ended unfinished, 3 runs (11 atoms): 749 to 1,235 s each on 16 vCPUs (AMD EPYC).", "r²SCAN relaxation of a molecule, in VASP, 2 runs (2 atoms): 24 to 63 s each on 16 vCPUs (AMD EPYC).", "r²SCAN single point of a molecule, in VASP (2 atoms): 34 s on 16 vCPUs (AMD EPYC).", "PBEsol single point of a film, in VASP (5 atoms): 85 s on 16 vCPUs (AMD EPYC).", "PBEsol relaxation of a molecule, in VASP, 2 runs (2 atoms): 14 to 30 s each on 16 vCPUs (AMD EPYC).", "PBEsol single point of a molecule, in VASP (2 atoms): 14 s on 16 vCPUs (AMD EPYC).", "RPBE single point of a film, in VASP (5 atoms): 93 s on 16 vCPUs (AMD EPYC).", "RPBE relaxation of a molecule, in VASP, 2 runs (2 atoms): 17 to 28 s each on 16 vCPUs (AMD EPYC).", "RPBE single point of a molecule, in VASP (2 atoms): 13 s on 16 vCPUs (AMD EPYC)."]}